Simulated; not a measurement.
{"formula": "Ba3AlP3", "space_group": "Cmce", "property": "lattice thermal conductivity", "of": {"temperature_K": 300}, "method": {"name": "the phonons' Boltzmann equation with three-phonon, four-phonon and isotope scattering, and wave-like tunnelling between branches, on forces from r²SCAN+rVV10", "program": "The DFT code, phono3py 4.13 and FourPhonon 1.3, with our own scripts for the force constants", "known_error": "In our test of r²SCAN near 300 K on 44 crystals that are bonded in three dimensions, it lay typically 13% above single crystals' measured values and 50% above polycrystals', and one in ten was off by a factor of 2."}, "notes": ["The conductivity is a mean over directions, for the perfect lattice as it is at 0 K, whether or not that survives to this temperature.", "The force constants were fitted to the forces in 50 randomly displaced supercells, with Born charges found by perturbation theory with r²SCAN.", "The strongest bonds set the cubic forces' share, which says little of a loosely held atom.", "The carriers' medians are weighted by the heat that each mode carries, and that of the free path needn't be the product of the other two. These medians follow whichever modes still carry the heat, so more scattering can raise them.", "Branches are counted from the lowest at each wavevector.", "The phonons' mesh has 210 wavevectors, and a listed mode's share of the heat is that of all its equivalent wavevectors together. The modes nearest Γ also stand for the longer waves that the mesh misses, so their shares, and those of the lowest frequencies, depend on the mesh.", "Tunnelling between branches is in the conductivity, and is left out of the shares of the heat and of the medians.", "The grains' walls are taken to scatter every phonon. The values by axis within one grain have the bulk crystal's tunnelling.", "An element's sites are numbered in the order in which the structure lists them.", "Wavevectors q are in the reciprocal axes of the conventional cell."], "caution": "The crystal's structure or ground state is in some doubt; see the notes after the results.", "values": {"conductivity_W_per_m_K": 1.5, "conductivity_by_axis_W_per_m_K": {"a": 1.4, "b": 1.6, "c": 1.6}, "isotopically_pure_conductivity_W_per_m_K": 1.5, "conductivity_in_100_nm_grains_W_per_m_K": 1.0, "conductivity_by_axis_within_one_100_nm_grain_W_per_m_K": {"a": 1.0, "b": 1.1, "c": 1.0}, "frequency_below_which_heat_is_carried_in_100_nm_grains_cm-1": {"50%": 36, "90%": 90}, "percent_of_heat_by_the_lowest_three_branches_in_100_nm_grains": 56, "lattice_thermal_diffusivity_mm2_per_s": 1.2, "isochoric_heat_capacity_MJ_per_m3_K": 1.28, "heat_carriers": {"median_free_path_nm": 40, "median_speed_km_per_s": 1.9, "median_lifetime_ps": 16, "percent_of_heat_capacity_that_carries_half_the_heat": 0.56}, "frequency_below_which_heat_is_carried_cm-1": {"50%": 30, "90%": 74}, "percent_of_heat_by_frequency_cm-1": {"0 to 20": 23, "20 to 40": 46, "40 to 60": 18, "60 to 80": 5, "80 to 100": 3, "100 to 120": 1, "over 120": 4}, "percent_of_heat_by_branch": {"1": 22, "2": 27, "3": 17, "4": 9, "5": 4, "6": 2, "7 to 84": 18}, "modes_that_carry_the_most_heat": [{"branch": 2, "at": "q = (0, 0, 1/5)", "equivalent_wavevectors": 2, "frequency_cm-1": 12, "speed_km_per_s": 2.2, "lifetime_ps": 230, "percent_of_heat": 5.6}, {"branch": 4, "at": "q = (0, 1/7, 1/5)", "equivalent_wavevectors": 4, "frequency_cm-1": 36, "speed_km_per_s": 3.9, "lifetime_ps": 25, "percent_of_heat": 4.6}, {"branch": 2, "at": "q = (0, 1/7, 0)", "equivalent_wavevectors": 2, "frequency_cm-1": 16, "speed_km_per_s": 2.2, "lifetime_ps": 110, "percent_of_heat": 4.2}, {"branch": 1, "at": "q = (1/3, 1/7, 0)", "equivalent_wavevectors": 4, "frequency_cm-1": 19, "speed_km_per_s": 2.1, "lifetime_ps": 52, "percent_of_heat": 2.8}, {"branch": 3, "at": "q = (1/3, 0, 1/5)", "equivalent_wavevectors": 4, "frequency_cm-1": 30, "speed_km_per_s": 3.5, "lifetime_ps": 22, "percent_of_heat": 2.8}, {"branch": 3, "at": "q = (0, 0, 1/5)", "equivalent_wavevectors": 2, "frequency_cm-1": 23, "speed_km_per_s": 4.4, "lifetime_ps": 28, "percent_of_heat": 2.8}, {"branch": 3, "at": "q = (1/3, 0, 0)", "equivalent_wavevectors": 2, "frequency_cm-1": 25, "speed_km_per_s": 4.2, "lifetime_ps": 24, "percent_of_heat": 2.6}, {"branch": 3, "at": "q = (0, 1/7, 0)", "equivalent_wavevectors": 2, "frequency_cm-1": 29, "speed_km_per_s": 3.9, "lifetime_ps": 21, "percent_of_heat": 2.5}], "heat_capacity_weighted_anharmonic_linewidth_percent_of_frequency": 2.6, "cubic_forces_at_classical_thermal_displacements_percent_of_harmonic": 20, "four_phonon_percent_of_heat_carrying_phonons_scattering": 6, "tunnelling_percent_of_conductivity": 12}, "structure": {"cell": {"a": 19.324, "b": 6.753, "c": 12.98}, "sites": [["Ba", "8f", 0, 0.1619, 0.1561], ["Ba", "16g", 0.1759, 0.1831, 0.8699], ["Al", "8d", 0.4183, 0, 0], ["P", "8f", 0, 0.2032, 0.4081], ["P", "16g", 0.155, 0.1849, 0.6172]], "relaxed_in": "r²SCAN+rVV10", "starting_structure": "a measured one from the Crystallography Open Database"}, "ground_state": {"method": "r²SCAN+rVV10", "program": "dft", "energy_above_hull_meV_per_atom": 0, "magnetic_order": "none"}, "notes_on_the_results": {"notes": ["The conductivity would be 6% higher without four-phonon scattering, and unchanged in the relaxation-time approximation.", "Our own correction for the longest sound waves, which phono3py's mesh samples poorly, gives 16% of the conductivity.", "Tunnelling isn't calculated again for the mean values without four-phonon scattering, with one isotope of each element and in grains, but is held at 0.18 W/(m K).", "By the fitted force constants, the lowest optical mode at Γ is 35 cm⁻¹, moving the atoms mostly along a, with 76% of its kinetic energy on Ba (41% on Ba2 and 35% on Ba1) and 19% on P (14% on P2); and the lowest mode of the waves that double the cell, at q = (0, 0, 1/2), is 22 cm⁻¹, moving the atoms mostly along a, with 79% of its kinetic energy on Ba (51% on Ba2 and 28% on Ba1) and 16% on P (11% on P2). Under 40 cm⁻¹ the fit can be off by tens of cm⁻¹, and can hide a weak instability.", "A separate calculation of its harmonic spectrum, by frozen waves, found no imaginary mode at its own wavevectors.", "The remaining notes are on the crystal's structure and ground state.", "At its size, the gap in r²SCAN+rVV10 is typically 20 to 40% too narrow, by our tests, and can be under half the real one."]}, "run_times": {"this_property": ["Drawing of randomly displaced supercells: 3 s on 4 vCPUs (AMD EPYC).", "r²SCAN+rVV10 single point, 54 runs: from 16 s (140 atoms, 1 k-point) to 1.9 min (140 atoms, 2×2×2 k-mesh) on 16 vCPUs (AMD EPYC), summing to 31 min.", "r²SCAN DFPT permittivity and Born charges with their ground state (28 atoms, 45 k-points, further k-points of its own for the field's response): 2.0 min on 16 vCPUs (AMD EPYC).", "phono3py and FourPhonon, phonon Boltzmann transport with three-phonon scattering and randomly sampled four-phonon processes, after a fit of force constants to given forces (28 atoms, 210 three-phonon q-points): 4.2 min on 16 vCPUs (AMD EPYC).", "Together these used 10 vCPU-hours."]}}